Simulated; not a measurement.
{"material": "HfNi₂Ga on AlN(000-1)", "family": "contacts to nitride semiconductors", "design": {"semiconductor": "AlN", "face": "(000-1)", "contact": "HfNi2Ga"}, "name": "HfNi₂Ga on AlN(000-1)", "semiconductor": "AlN", "semiconductor_face": "(000-1)", "contact": "HfNi2Ga", "contact_structure": "relaxed from COD 1523077", "contact_space_group": "Fm-3m", "spin": "none, so any magnetic order is left out", "terminating_element": null, "segregated_element": null, "method": "Periodic cells of alternating semiconductor and contact, each with two interfaces and its own orientation of the contact, which takes the strain. The learned potential PET-MAD chose each cell's endings and arrangement. Our DFT code then relaxed all but the semiconductor's middle in r²SCAN (PAW, 480 eV). A barrier joins r²SCAN's Fermi level to the bulk's HSE06 band edges through the electrostatic potential in that middle, with spin–orbit coupling in the valence edge. It is the named face's, and the interface energy is the mean of that face's and the opposite one's. The interface energy is against the bulk semiconductor and the strained contact, whose strain energy is the learned potential's, at the chemical potentials given, which are in the middle of any range that is left free, and against the pure element for any added atoms. That with no reservoir has each cell at the potentials that favour it least, of those that the two crystals allow. A relaxation has settled once its forces are under 0.12 eV/Å and the next step promises under 0.03 eV, or once they are under 0.35 eV/Å and two steps have gained under 0.03 eV.", "check_against_measurements": {"summary": "This method failed its comparison with measurements on such contacts. Against published electron barriers of 13 contacts on GaN and AlN, it was 1.16 eV off (root mean square), though studies of n-type and p-type layers differ by more than that among themselves. Within one study, the difference between two contacts was 1.00 eV off, which is worse than the 0.42 eV of predicting none. AlGaN₂, BN, most compounds and interface energies are unchecked. That comparison came before the search was made to favour stoichiometric faces, and a rerun of most of its cases was still worse than predicting none. The calculated gaps of GaN and AlN are 3.15 and 5.61 eV, against a measured 3.43 (Liu et al., MRS Proceedings) and 6.02 (Physical Review B 82, 075208, 2010). So these values are this method's, and aren't known to be a real contact's.", "properties": {}}, "notes": ["with one cell, the barrier is that of the arrangement found, and another search could give a different one", "on this polar face the barrier is rough, as the potential's slope in the semiconductor's middle is followed in a straight line to the face", "every interface is clean and at 0 K; the search lets the outer 3 to 4 Å of each crystal mix, which for a reactive metal can take up most or all of the contact, as that may be only 11 Å thick", "the search is short and can miss the lowest arrangement, and the barriers have no image lowering or band bending", "the k-mesh is shifted to leave out the zone's centre, so states at a band's very edge aren't sampled; a negative barrier means that the Fermi level lies in the band, and its size is rough", "VASP supplied the band edges' small steps from the k-mesh to the true extrema, and the spin–orbit shift", "in choosing the cells, any more or less N than a stoichiometric face has was priced at whichever end of the semiconductor's range of chemical potentials favours it least", "the search could add or remove outer atoms, so the element that meets the contact needn't be the one that usually ends this face"], "electron_barrier_eV": 2.31, "hole_barrier_eV": 3.3, "hse06_band_gap_eV": 5.61, "interface_energy_J_per_m2": 1.68, "interface_energy_with_no_reservoir_J_per_m2": 1.78, "values_are": "means over the cells", "cells_without_a_result": 0, "barrier_standard_error_eV": 0.27, "barrier_standard_error_is": "from the 0.27 eV by which such a contact's cells usually scatter", "chemical_potentials_against_the_elements_eV": {"Al": -1.63, "N": -1.63, "Hf": -0.74, "Ni": -0.37, "Ga": -0.74}, "cells": [{"contact_face": "(111)", "contact_strains_percent": [-3.5, -3.5], "area_angstrom2": 58.5, "formula": "Al63Ga16Hf16N63Ni30", "electron_barrier_eV": 2.31, "hole_barrier_eV": 3.3, "interface_energy_J_per_m2": 1.68, "rough_electron_barrier_at_the_opposite_face_eV": 2.47, "k_mesh": [4, 4, 1], "largest_force_eV_per_angstrom": 0.064, "relaxation_settled": true, "thickest_mixed_layer_angstrom": 0.0, "contact_atoms": 62, "contact_atoms_over_3.6_angstrom_from_the_semiconductors": 45, "structure_from_the_learned_potential": {"lattice_angstrom": [[6.212, 5.38, 0.0], [-7.765, 2.69, 0.0], [-0.141, 0.717, 37.803]], "species": ["Ni", "Ni", "Ni", "Ni", "Hf", "Hf", "Hf", "Hf", "Ni", "Ga", "Ga", "Ga", "Ni", "Ni", "Ga", "Ni", "Ni", "Al", "Al", "Al", "Al", "Al", "Al", "Al", "N", "N", "N", "N", "N", "N", "N", "Al", "Al", "Al", "Al", "Al", "Al", "Al", "N", "N", "N", "N", "N", "N", "N", "Al", "Al", "Al", "Al", "Al", "Al", "Al", "N", "N", "N", "N", "N", "N", "N", "Al", "Al", "Al", "Al", "Al", "Al", "Al", "N", "N", "N", "N", "N", "N", "N", "Al", "Al", "Al", "Al", "Al", "Al", "Al", "N", "N", "N", "N", "N", "N", "N", "Al", "Al", "Al", "Al", "Al", "Al", "Al", "N", "N", "N", "N", "N", "N", "N", "Al", "Al", "Al", "Al", "Al", "Al", "Al", "N", "N", "N", "N", "N", "N", "N", "Al", "Al", "Al", "Al", "Al", "Al", "Al", "N", "N", "N", "N", "N", "N", "N", "Al", "Al", "Al", "Al", "Al", "Al", "Al", "N", "N", "N", "N", "N", "N", "N", "Hf", "Ni", "Hf", "Hf", "Hf", "Ni", "Ni", "Ni", "Ni", "Ga", "Ga", "Ga", "Ga", "Ni", "Ni", "Ni", "Ni", "Hf", "Hf", "Hf", "Hf", "Ni", "Ni", "Ni", "Ni", "Ga", "Ga", "Ga", "Ga", "Ni", "Ni", "Ni", "Ni", "Hf", "Hf", "Hf", "Hf", "Ni", "Ni", "Ni", "Ni", "Ga", "Ga", "Ga", "Ga"], "cartesian_positions_angstrom": [[-0.354, 3.82, -15.521], [-1.043, 7.872, -15.269], [-4.269, 5.129, -15.283], [2.717, 6.54, -15.277], [-2.529, 3.412, -14.319], [4.314, 4.732, -13.956], [0.314, 5.854, -14.078], [1.002, 2.157, -14.09], [-5.008, 2.925, -13.66], [-1.022, 7.858, -12.778], [-4.326, 5.094, -12.736], [2.664, 6.614, -12.722], [1.939, 4.285, -12.581], [-1.931, 5.652, -12.477], [-0.461, 3.765, -12.422], [-1.142, 1.48, -12.37], [-2.915, 3.404, -11.826], [1.564, 2.752, -10.38], [-0.011, 5.38, -10.312], [3.069, 5.361, -10.326], [-4.665, 2.694, -10.252], [-0.022, 0.009, -10.24], [-3.087, 5.379, -10.228], [-1.507, 2.643, -10.102], [-6.211, 3.622, -9.746], [1.526, 6.284, -9.697], [3.117, 3.587, -9.675], [-1.539, 6.285, -9.658], [-3.102, 3.572, -9.64], [-1.581, 0.846, -9.64], [0.028, 3.599, -9.629], [-6.213, 3.603, -7.778], [1.543, 6.275, -7.758], [3.101, 3.588, -7.751], [-1.544, 6.275, -7.732], [-3.109, 3.586, -7.713], [0.02, 3.594, -7.718], [-1.564, 0.874, -7.714], [-4.67, 2.691, -7.196], [-7.754, 2.693, -7.187], [-1.548, 2.684, -7.187], [-3.105, 5.383, -7.18], [1.562, 2.685, -7.173], [3.089, 5.376, -7.173], [0.003, 5.383, -7.165], [-4.664, 2.689, -5.27], [-3.106, 5.383, -5.261], [-1.55, 2.688, -5.261], [0.002, 5.382, -5.256], [0.007, 0.001, -5.265], [1.558, 2.686, -5.262], [3.1, 5.378, -5.259], [-6.21, 3.585, -4.687], [3.106, 3.586, -4.686], [-3.107, 3.584, -4.698], [-1.554, 6.278, -4.69], [-1.552, 0.893, -4.695], [0.002, 3.584, -4.691], [1.552, 6.28, -4.686], [-6.212, 3.586, -2.781], [3.106, 3.586, -2.781], [-3.106, 3.586, -2.781], [-1.553, 6.276, -2.781], [-1.553, 0.897, -2.781], [0.0, 3.586, -2.781], [1.553, 6.276, -2.781], [-4.659, 2.69, -2.193], [-3.106, 5.38, -2.193], [-1.553, 2.69, -2.193], [0.0, 5.38, -2.193], [0.0, 0.0, -2.193], [1.553, 2.69, -2.193], [3.106, 5.38, -2.193], [-4.659, 2.69, -0.294], [-3.106, 5.38, -0.294], [-1.553, 2.69, -0.294], [0.0, 5.38, -0.294], [0.0, 0.0, -0.294], [1.553, 2.69, -0.294], [3.106, 5.38, -0.294], [-6.212, 3.586, 0.294], [3.106, 3.586, 0.294], [-3.106, 3.586, 0.294], [-1.553, 6.276, 0.294], [-1.553, 0.897, 0.294], [0.0, 3.586, 0.294], [1.553, 6.276, 0.294], [-6.212, 3.586, 2.193], [3.106, 3.586, 2.193], [-3.106, 3.586, 2.193], [-1.553, 6.276, 2.193], [-1.553, 0.897, 2.193], [0.0, 3.586, 2.193], [1.553, 6.276, 2.193], [-4.659, 2.69, 2.781], [-3.106, 5.38, 2.781], [-1.553, 2.69, 2.781], [0.0, 5.38, 2.781], [0.0, 0.0, 2.781], [1.553, 2.69, 2.781], [3.106, 5.38, 2.781], [-4.654, 2.691, 4.668], [-3.101, 5.379, 4.671], [-1.556, 2.69, 4.67], [0.002, 5.379, 4.672], [-0.003, -0.002, 4.67], [1.556, 2.689, 4.673], [3.104, 5.383, 4.669], [-6.211, 3.578, 5.27], [3.114, 3.591, 5.276], [-3.106, 3.588, 5.298], [-1.55, 6.275, 5.285], [-1.558, 0.898, 5.284], [-0.003, 3.582, 5.276], [1.552, 6.281, 5.287], [-6.212, 3.57, 7.142], [3.13, 3.598, 7.154], [-0.009, 3.57, 7.155], [-1.544, 6.271, 7.169], [1.543, 6.286, 7.17], [-1.572, 0.902, 7.167], [-3.1, 3.6, 7.19], [1.573, 2.675, 7.708], [6.199, 5.385, 7.768], [3.082, 5.391, 7.797], [0.008, 5.355, 7.777], [-3.088, 5.396, 7.811], [-4.66, 2.705, 7.814], [-1.559, 2.68, 7.812], [1.638, 2.667, 9.538], [6.162, 5.38, 9.634], [2.998, 5.396, 9.676], [0.018, 5.289, 9.651], [-3.045, 5.454, 9.711], [-4.636, 2.756, 9.697], [-1.555, 2.658, 9.706], [3.11, 3.598, 10.237], [0.07, 3.476, 10.258], [-3.061, 3.635, 10.326], [-1.615, 0.847, 10.345], [-1.432, 6.314, 10.314], [1.451, 6.345, 10.36], [-6.283, 3.577, 10.357], [0.017, 7.069, 11.935], [3.074, 3.252, 12.187], [0.653, 2.388, 12.05], [4.189, 5.599, 12.392], [-2.961, 4.017, 12.43], [-2.185, 6.344, 13.492], [-5.212, 3.696, 13.496], [1.773, 5.015, 13.422], [-1.392, 2.345, 13.618], [-0.612, 4.567, 14.093], [-3.644, 1.894, 14.314], [0.188, 0.502, 14.171], [3.437, 3.186, 14.528], [0.244, 6.794, 14.478], [1.054, 2.792, 14.559], [4.115, 5.492, 15.19], [-2.836, 4.069, 15.39], [-5.358, 3.585, 16.116], [-1.054, 2.316, 16.171], [-1.858, 6.431, 16.106], [1.63, 5.008, 15.946], [-0.541, 4.552, 17.307], [3.423, 3.21, 17.038], [-3.539, 1.868, 17.028], [0.285, 0.518, 17.512], [-2.895, 4.082, 17.98], [1.126, 2.737, 18.073], [0.331, 6.836, 18.05], [4.161, 5.445, 17.843], [-5.126, 3.662, 18.984], [-1.28, 2.34, 18.785], [-2.064, 6.306, 18.709], [1.86, 5.004, 18.42], [0.2, 0.469, 19.968], [-3.573, 1.671, 19.839], [3.36, 3.388, 19.835], [-0.356, 4.596, 19.805], [-2.826, 4.099, 20.608], [1.076, 2.733, 21.06], [0.302, 6.802, 21.112], [4.165, 5.44, 21.361], [-5.084, 3.661, 21.621], [-1.301, 2.319, 21.628], [-2.071, 6.308, 21.654], [1.85, 4.986, 21.836]]}, "structure_relaxed_in_r2scan": {"lattice_angstrom": [[6.212, 5.38, 0.0], [-7.765, 2.69, 0.0], [-0.071, 0.698, 37.745]], "species": ["Ni", "Ni", "Ni", "Ni", "Hf", "Hf", "Hf", "Hf", "Ni", "Ga", "Ga", "Ga", "Ni", "Ni", "Ga", "Ni", "Ni", "Al", "Al", "Al", "Al", "Al", "Al", "Al", "N", "N", "N", "N", "N", "N", "N", "Al", "Al", "Al", "Al", "Al", "Al", "Al", "N", "N", "N", "N", "N", "N", "N", "Al", "Al", "Al", "Al", "Al", "Al", "Al", "N", "N", "N", "N", "N", "N", "N", "Al", "Al", "Al", "Al", "Al", "Al", "Al", "N", "N", "N", "N", "N", "N", "N", "Al", "Al", "Al", "Al", "Al", "Al", "Al", "N", "N", "N", "N", "N", "N", "N", "Al", "Al", "Al", "Al", "Al", "Al", "Al", "N", "N", "N", "N", "N", "N", "N", "Al", "Al", "Al", "Al", "Al", "Al", "Al", "N", "N", "N", "N", "N", "N", "N", "Al", "Al", "Al", "Al", "Al", "Al", "Al", "N", "N", "N", "N", "N", "N", "N", "Al", "Al", "Al", "Al", "Al", "Al", "Al", "N", "N", "N", "N", "N", "N", "N", "Hf", "Ni", "Hf", "Hf", "Hf", "Ni", "Ni", "Ni", "Ni", "Ga", "Ga", "Ga", "Ga", "Ni", "Ni", "Ni", "Ni", "Hf", "Hf", "Hf", "Hf", "Ni", "Ni", "Ni", "Ni", "Ga", "Ga", "Ga", "Ga", "Ni", "Ni", "Ni", "Ni", "Hf", "Hf", "Hf", "Hf", "Ni", "Ni", "Ni", "Ni", "Ga", "Ga", "Ga", "Ga"], "cartesian_positions_angstrom": [[-0.405, 3.872, -15.474], [-1.102, 7.913, -15.238], [-4.336, 5.164, -15.295], [2.644, 6.572, -15.284], [-2.61, 3.438, -14.342], [4.217, 4.752, -13.951], [0.273, 5.912, -14.072], [0.979, 2.219, -14.076], [-5.065, 2.958, -13.618], [-1.105, 7.915, -12.766], [-4.381, 5.116, -12.719], [2.615, 6.635, -12.709], [1.893, 4.31, -12.529], [-2.021, 5.702, -12.533], [-0.523, 3.84, -12.468], [-1.195, 1.577, -12.505], [-2.952, 3.429, -11.861], [1.571, 2.76, -10.394], [-0.012, 5.374, -10.321], [3.069, 5.356, -10.344], [-4.667, 2.697, -10.281], [-0.018, 0.006, -10.27], [-3.074, 5.392, -10.248], [-1.506, 2.624, -10.169], [-6.209, 3.629, -9.736], [1.525, 6.288, -9.693], [3.128, 3.585, -9.658], [-1.528, 6.288, -9.641], [-3.093, 3.574, -9.644], [-1.581, 0.838, -9.638], [0.019, 3.587, -9.636], [-6.208, 3.604, -7.801], [1.547, 6.276, -7.778], [3.108, 3.586, -7.766], [-1.54, 6.274, -7.748], [-3.104, 3.584, -7.746], [0.015, 3.588, -7.746], [-1.561, 0.873, -7.742], [-4.665, 2.692, -7.186], [-7.75, 2.695, -7.177], [-1.548, 2.68, -7.176], [-3.1, 5.379, -7.168], [1.562, 2.686, -7.167], [3.092, 5.377, -7.165], [0.007, 5.378, -7.16], [-4.662, 2.689, -5.278], [-3.104, 5.38, -5.268], [-1.55, 2.687, -5.27], [0.004, 5.379, -5.266], [0.008, 0.002, -5.274], [1.558, 2.685, -5.271], [3.102, 5.378, -5.268], [-6.208, 3.585, -4.678], [3.107, 3.586, -4.678], [-3.105, 3.584, -4.685], [-1.551, 6.277, -4.682], [-1.551, 0.893, -4.684], [0.003, 3.584, -4.681], [1.554, 6.279, -4.678], [-6.212, 3.586, -2.781], [3.106, 3.586, -2.781], [-3.106, 3.586, -2.781], [-1.553, 6.276, -2.781], [-1.553, 0.897, -2.781], [0.0, 3.586, -2.781], [1.553, 6.276, -2.781], [-4.659, 2.69, -2.193], [-3.106, 5.38, -2.193], [-1.553, 2.69, -2.193], [0.0, 5.38, -2.193], [0.0, 0.0, -2.193], [1.553, 2.69, -2.193], [3.106, 5.38, -2.193], [-4.659, 2.69, -0.294], [-3.106, 5.38, -0.294], [-1.553, 2.69, -0.294], [0.0, 5.38, -0.294], [0.0, 0.0, -0.294], [1.553, 2.69, -0.294], [3.106, 5.38, -0.294], [-6.212, 3.586, 0.294], [3.106, 3.586, 0.294], [-3.106, 3.586, 0.294], [-1.553, 6.276, 0.294], [-1.553, 0.897, 0.294], [0.0, 3.586, 0.294], [1.553, 6.276, 0.294], [-6.212, 3.586, 2.193], [3.106, 3.586, 2.193], [-3.106, 3.586, 2.193], [-1.553, 6.276, 2.193], [-1.553, 0.897, 2.193], [0.0, 3.586, 2.193], [1.553, 6.276, 2.193], [-4.659, 2.69, 2.781], [-3.106, 5.38, 2.781], [-1.553, 2.69, 2.781], [0.0, 5.38, 2.781], [0.0, 0.0, 2.781], [1.553, 2.69, 2.781], [3.106, 5.38, 2.781], [-4.657, 2.689, 4.678], [-3.103, 5.378, 4.681], [-1.559, 2.688, 4.679], [-0.0, 5.377, 4.683], [-0.006, -0.004, 4.68], [1.554, 2.687, 4.684], [3.102, 5.382, 4.679], [-6.213, 3.576, 5.259], [3.112, 3.59, 5.264], [-3.109, 3.587, 5.283], [-1.551, 6.273, 5.273], [-1.56, 0.897, 5.272], [-0.007, 3.579, 5.265], [1.55, 6.28, 5.277], [-6.216, 3.566, 7.15], [3.126, 3.597, 7.161], [-0.013, 3.566, 7.163], [-1.545, 6.268, 7.177], [1.542, 6.284, 7.181], [-1.574, 0.897, 7.172], [-3.105, 3.595, 7.192], [1.568, 2.674, 7.682], [6.195, 5.382, 7.744], [3.082, 5.388, 7.775], [0.006, 5.352, 7.75], [-3.093, 5.392, 7.778], [-4.663, 2.704, 7.788], [-1.566, 2.677, 7.787], [1.637, 2.672, 9.528], [6.165, 5.366, 9.636], [2.993, 5.394, 9.681], [0.014, 5.29, 9.652], [-3.051, 5.453, 9.701], [-4.65, 2.747, 9.704], [-1.567, 2.657, 9.71], [3.109, 3.595, 10.197], [0.06, 3.471, 10.214], [-3.073, 3.639, 10.301], [-1.612, 0.844, 10.31], [-1.445, 6.294, 10.267], [1.455, 6.336, 10.312], [-6.283, 3.584, 10.289], [0.012, 7.049, 11.981], [2.962, 3.269, 12.154], [0.595, 2.293, 11.979], [4.21, 5.617, 12.385], [-2.945, 4.043, 12.405], [-2.153, 6.358, 13.496], [-5.208, 3.704, 13.456], [1.758, 5.089, 13.368], [-1.389, 2.372, 13.605], [-0.603, 4.589, 14.119], [-3.642, 1.913, 14.301], [0.205, 0.52, 14.187], [3.456, 3.213, 14.487], [0.253, 6.82, 14.52], [1.086, 2.829, 14.412], [4.147, 5.52, 15.135], [-2.828, 4.074, 15.33], [-5.331, 3.639, 16.083], [-1.036, 2.353, 16.142], [-1.874, 6.429, 16.102], [1.667, 5.004, 15.906], [-0.49, 4.582, 17.252], [3.441, 3.237, 17.042], [-3.526, 1.884, 17.02], [0.3, 0.531, 17.429], [-2.832, 4.113, 17.954], [1.123, 2.759, 18.064], [0.335, 6.846, 18.025], [4.186, 5.474, 17.832], [-5.09, 3.674, 18.804], [-1.253, 2.364, 18.774], [-2.034, 6.336, 18.724], [1.871, 5.025, 18.406], [0.248, 0.511, 19.926], [-3.56, 1.721, 19.79], [3.376, 3.382, 19.788], [-0.355, 4.611, 19.779], [-2.81, 4.122, 20.631], [1.089, 2.772, 21.029], [0.32, 6.82, 21.055], [4.194, 5.465, 21.292], [-5.093, 3.679, 21.552], [-1.274, 2.334, 21.569], [-2.047, 6.344, 21.581], [1.867, 5.013, 21.745]]}}], "notes_on_the_results": {"notes": ["the search could add or remove atoms at the chemical potentials given, as if from a reservoir, and the interface energy includes what that gained; had the two crystals been their only source, with pure elements left over, the same cells would give 1.78 J/m², or less if those elements reacted in turn"]}, "run_times": ["structure search with the learned potential PET-MAD (188 atoms): 863 s on 16 vCPUs (AMD EPYC).", "r²SCAN relaxation in our DFT code (188 atoms): 306 s on 16 vCPUs (Intel Xeon).", "r²SCAN single point in our DFT code (188 atoms): 2,956 s on 16 vCPUs (AMD EPYC)."]}